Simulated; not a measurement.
{"formula": "La6Co2Sn", "space_group": "Immm", "property": "magnetic ground state among collinear orders", "method": {"name": "r²SCAN", "program": "dft", "known_error": "On metals of V to Ni other than oxides and halides in our tests, it told rightly whether a magnet has a net moment or is an antiferromagnet in 82 of 96, made strong magnets' net moments 14% too large on average, and gave moments to 13 of 22 that have no magnetic order. Its competing phases and elements may have used any of our builds. Put on one zero, their energies agreed within 0.13 meV per atom in nine of ten, but about one magnetic run in fifty ended in another state."}, "notes": ["The values leave out spin–orbit coupling.", "r²SCAN puts the magnetic metals Cr, Fe and Co too low in energy beside many of their compounds, so one that has been made can seem unstable, most of all where that element is among its competing phases."], "structure": {"cell": {"a": 9.36, "b": 10.558, "c": 10.66}, "sites": [["La", "8l", 0, 0.2953, 0.2209], ["La", "8m", 0.1842, 0, 0.1678], ["La", "8n", 0.3026, 0.3294, 0], ["Co", "4g", 0, 0.2281, 0], ["Co", "4i", 0, 0, 0.3449], ["Sn", "2b", 0, 0.5, 0.5], ["Sn", "2d", 0.5, 0, 0.5]], "relaxed_in": "r²SCAN", "starting_structure": "a calculated one from the Alexandria database"}, "values": {"magnetic_order": "none", "kind_of_order_is_decided_in_this_method": true, "net_moment_μB_per_formula_unit": 0.0}, "ground_state": {"method": "r²SCAN", "program": "dft", "energy_above_hull_meV_per_atom": 54}, "notes_on_the_results": {"notes": ["No lower state came from starting with parallel or opposed spins."]}}